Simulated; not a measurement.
{"formula": "V2W6Mo", "space_group": "P-3m1", "property": "Bader charges", "method": {"name": "r²SCAN, with Bader's analysis of the density", "program": "our DFT code", "known_error": "In our tests on over 100 crystals, our DFT code's and VASP's mean charges of an element differed by 0.01 e in the median, and by about 0.3 e at most, in perchlorates, where our DFT code's match a calculation with all the electrons."}, "notes": ["Sites are numbered by element in the order of the structure's list, and are given only where an element's atoms differ by 0.05 e or more.", "A Bader charge is not an oxidation state: in a salt it's usually smaller, and in an alloy it also counts how the atoms share the space.", "Our own script averages the atoms' charges, and gives any maximum of the density on a bond between two like atoms of a non-metal or metalloid to those atoms.", "Electrons between the atoms, as in an electride, count as an atom's unless the density has a maximum there.", "The values leave out spin–orbit coupling."], "values": {"mean_charges_e": {"V": 0.78, "W": -0.28, "Mo": 0.14}, "charges_of_unlike_sites_e": {"W1": -0.42, "W2": -0.11, "W3": -0.32}, "mean_basin_volumes_Å3": {"V": 10.7, "W": 17.0, "Mo": 14.5}}, "structure": {"cell": {"a": 4.434, "c": 8.092}, "sites": [["V", "2d", "1/3", "2/3", 0.4455], ["W", "2c", 0, 0, 0.3371], ["W", "2d", "1/3", "2/3", 0.113], ["W", "2d", "1/3", "2/3", 0.7727], ["Mo", "1a", 0, 0, 0]], "relaxed_in": "r²SCAN", "starting_structure": "a calculated one from the Alexandria database"}, "ground_state": {"method": "r²SCAN", "program": "our DFT code", "energy_above_hull_meV_per_atom": 22, "magnetic_order": "none"}, "run_times": {"this_property": ["Our DFT code, r²SCAN single point with Bader charges (9 atoms, 726 k-points): 52 s on 4 vCPUs (AMD EPYC)."]}}